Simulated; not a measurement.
{"formula": "Sr3CoScO6", "space_group": "R-3c", "property": "effective masses", "method": {"name": "r²SCAN+U without spin–orbit coupling or phonons, as the bare bands' conductivity masses, averaged over each edge's carriers at 300 K", "program": "The DFT code and BoltzTraP2 26.3.1"}, "notes": ["A carrier's mass is the harmonic mean over directions.", "The distance to the next band is the least at one k-point, among the states within 0.1 eV of the edge.", "Coordinates of k are in the reciprocal axes of the conventional cell.", "The remaining notes are on the crystal's structure and ground state.", "In a compound of low-spin Fe, Co or Ni without moments, the gap in r²SCAN+U can be too wide as well as too narrow."], "caution": "Some of these results are doubtful; see the notes after them.", "values": {"electron_mass_mₑ": 9.3, "electron_masses_by_direction_mₑ": {"in the ab plane": 10, "along c": 7.6}, "electron_density_of_states_mass_mₑ": 20, "effective_density_of_conduction_states_at_300_K_per_cm3": 2.3e+21, "conduction_bottom_at": "near k = (0.46, 0, 0.24)", "distance_to_the_next_conduction_band_eV": 0.0, "hole_mass_mₑ": 3.7, "hole_masses_by_direction_mₑ": {"in the ab plane": 4.0, "along c": 3.3}, "hole_density_of_states_mass_mₑ": 3.4, "effective_density_of_valence_states_at_300_K_per_cm3": 1.6e+20, "valence_top_at": "Γ", "distance_to_the_next_valence_band_eV": 0.16}, "structure": {"cell": {"a": 9.62, "c": 10.743}, "sites": [["Sr", "18e", 0.3685, 0, 0.25], ["Co", "6b", 0, 0, 0], ["Sc", "6a", 0, 0, 0.25], ["O", "36f", 0.02, 0.1687, 0.3869]], "relaxed_in": "r²SCAN+U (U = 2.3 eV on Co)", "starting_structure": "a guess, made by putting other elements into another crystal's structure, and relaxing or resizing it with learned potentials"}, "ground_state": {"method": "r²SCAN+U", "program": "dft", "energy_above_hull_meV_per_atom": 0, "magnetic_order": "none"}, "notes_on_the_results": {"on_the_method": {"known_error": "We have no test on bands as narrow as its electrons' and holes', whose masses depend strongly on the functional and the U, and whose real carriers often hop as small polarons."}}, "run_times": {"this_property": ["r²SCAN+U single point with band energies, 5 runs (22 atoms, 128 k-points): from 10 s (bands at 28 k-points) to 33 s (bands at 320 k-points) on 16 vCPUs (AMD EPYC), summing to 1.7 min.", "r²SCAN+U single point with band energies (22 atoms, 128 k-points, bands at 1 k-point): 17 s on 4 vCPUs (AMD EPYC).", "BoltzTraP2, band interpolation and Boltzmann transport (22 atoms, 12 bands, 316 irreducible k-points): 6 s on 4 vCPUs (Intel Xeon).", "Together these used 29 vCPU-minutes."]}}